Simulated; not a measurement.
{"formula": "TmNi2B2C", "space_group": "I4/mmm", "property": "sound speeds, the Debye temperature, and rough estimates of the thermal conductivity", "method": {"name": "Christoffel's equation for sound, starting from the crystal as relaxed in LAK", "program": "VASP 6.6.1", "run_in": "LAK", "by_quantity": ["Debye temperature, longitudinal speed of sound, transverse speed of sound: LAK, from the elastic constants"], "in_general": "The elastic constants, from strained cells in the ground state's own method, give the speeds and the Debye temperature. Cahill's model gives the conductivity of a glass, and Slack's formula a rough one for the crystal, with no scattering calculated and the anharmonicity guessed from Poisson's ratio. In our test on 51 measured crystals, with r²SCAN's elastic constants, Slack's was typically off by a factor of 2.6, either way. The ground state's own program gives the stresses. Our own scripts fit the elastic constants to them, and apply the published formulas.", "caveats": ["Our PAW files hold the 4f electrons of Tm in the core, as those of a trivalent ion, so its 4f moments and levels are left out unless a method treats that shell by name."]}, "structure": {"cell": {"a": 3.496, "c": 10.614}, "sites": [["Tm", "2a", 0, 0, 0], ["Ni", "4d", 0, 0.5, 0.25], ["B", "4e", 0, 0, 0.3602], ["C", "2b", 0, 0, 0.5]], "relaxed_in": "LAK", "starting_structure": "a calculated one from the Materials Project"}, "values": {"longitudinal_sound_speed_of_a_polycrystal_in_km/s": 6.09, "shear_sound_speed_of_a_polycrystal_in_km/s": 3.23, "Debye_mean_of_the_sound_speeds_in_km/s": 3.57, "highest_sound_speed_in_any_direction_in_km/s": 6.83, "lowest_sound_speed_in_any_direction_in_km/s": 2.78, "acoustic_impedance_of_a_polycrystal_in_MRayl": 49.9, "Debye_temperature_from_the_elastic_constants_in_K": 480, "least_lattice_thermal_conductivity_at_300_K_by_Cahill's_model_in_W/(m_K)": 1.2, "lattice_thermal_conductivity_at_300_K_by_Slack's_formula_in_W/(m_K)": null}, "notes_on_the_results": {"notes": ["Sound, from the elastic constants by VASP's LAK: in a polycrystal 6.09 km/s lengthwise and 3.23 in shear, from a bulk modulus of 190 GPa, a shear modulus of 85.5 GPa and a density of 8.19 g/cm³. Its acoustic impedance is 49.9 MRayl.", "The three waves' speeds in km/s are 6.09, 4.29 and 2.78 along a; 6.18, 2.78 and 2.78 along c. Over all directions they range from 2.78 to 6.83.", "Debye temperature: 480 K, from a mean speed of 3.57 km/s, which is over the single crystal's directions and weights the slowest waves most.", "Cahill's model gives 1.20 W/(m K) at 300 K for the conductivity that its lattice would have as a glass, which is roughly the least that it could have.", "In LAK it is a metal, whose electrons carry and scatter heat, so Slack's estimate is left out."]}, "run_times": {"this_calculation": ["The learned potential PET-OMat, finite-difference Hessian to precondition DFT's relaxation, 4 runs (6 atoms): 8 to 10 s each on 4 vCPUs (AMD EPYC), summing to 36 s.", "VASP, LAK relaxation in a fixed cell for the elastic constants, 4 runs (6 atoms, 19×19×19 k-mesh): from 15 min (3 steps) to 77 min (7 steps) on 32 vCPUs, summing to 2.9 h.", "Together these used 94 vCPU-hours."]}}